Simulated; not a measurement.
{"formula": "La2Ga7Al", "space_group": "P-4m2", "property": "Bader charges", "method": {"name": "r²SCAN, with Bader's analysis of the density", "program": "our DFT code", "known_error": "In our tests on over 100 crystals, our DFT code's and VASP's mean charges of an element differed by 0.01 e in the median, and by about 0.3 e at most, in perchlorates, where our DFT code's match a calculation with all the electrons."}, "notes": ["Sites are numbered by element in the order of the structure's list, and are given only where an element's atoms differ by 0.05 e or more.", "A Bader charge is not an oxidation state: in a salt it's usually smaller, and in an alloy it also counts how the atoms share the space.", "Our own script averages the atoms' charges, and gives any maximum of the density on a bond between two like atoms of a non-metal or metalloid to those atoms.", "Electrons between the atoms, as in an electride, count as an atom's unless the density has a maximum there."], "structure": {"cell": {"a": 4.448, "c": 10.319}, "sites": [["La", "2g", 0, 0.5, 0.2476], ["Ga", "1a", 0, 0, 0], ["Ga", "1b", 0.5, 0.5, 0], ["Ga", "1c", 0.5, 0.5, 0.5], ["Ga", "2g", 0, 0.5, 0.6306], ["Ga", "2g", 0, 0.5, 0.8714], ["Al", "1d", 0, 0, 0.5]], "relaxed_in": "r²SCAN", "starting_structure": "a calculated one from the Alexandria database"}, "values": {"mean_charges_e": {"La": 1.45, "Ga": -0.55, "Al": 0.93}, "charges_of_unlike_sites_e": {"Ga1": -0.31, "Ga2": -0.31, "Ga3": -0.31, "Ga4": -1.03, "Ga5": -0.42}, "mean_basin_volumes_Å3": {"La": 23.5, "Ga": 20.5, "Al": 13.4}}, "ground_state": {"method": "r²SCAN", "program": "our DFT code", "energy_above_hull_meV_per_atom": 15, "magnetic_order": "none"}, "run_times": {"this_property": ["Our DFT code, r²SCAN single point with Bader charges (10 atoms, 432 k-points): 40 s on 4 vCPUs (AMD EPYC)."]}}